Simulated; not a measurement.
{"material": "amorphous Ta₆₀La₂₃Al₁₇ oxide", "nominal_atomic_percent": {"Al": 5.48, "La": 7.42, "O": 67.74, "Ta": 19.35}, "how_its_cells_were_made": "The learned potential PET-MAD-S 1.6 cooled 6 melts of about 99 atoms (starting temperature 3900 to 4400 K) at 85 to 97 K/ps, with its pressure corrected to DFT's, to 45% of their starting temperature, and then to 300 K in a few ps. VASP, in r²SCAN+rVV10 without spin, then relaxed each glass's atoms and volume at 0 K. Springs kept the hot anions from pairing. So fast a quench leaves more disorder than a real glass has, and the composition may really crystallise or unmix.", "cell": "Number 2 of 6. One cell's values scatter about the glass's.", "atoms_in_the_cell": {"Al": 5, "La": 8, "O": 67, "Ta": 19}, "structure": {"method": "A learned potential's quench, last relaxed in r²SCAN+rVV10 by our DFT code.", "cubic_cell_side_angstrom": 11.021, "positions_angstrom": {"Al": [[3.34, 8.25, 8.45], [3.03, 8.86, 5.4], [6.83, 6.48, 7.11], [1.55, 3.81, 7.74], [0.99, 1.06, 7.56]], "La": [[7.79, 5.6, 10.56], [0.68, 6.54, 10.3], [0.23, 3.07, 0.93], [5.28, 0.69, 3.5], [1.45, 6.23, 4.55], [10.85, 2.1, 4.64], [6.67, 3.27, 6.52], [3.67, 4.94, 1.53]], "O": [[4.8, 2.26, 5.33], [10.17, 1.57, 7.09], [0.56, 2.62, 8.74], [6.35, 6.67, 0.88], [1.47, 8.9, 4.54], [9.85, 8.8, 3.95], [2.97, 10.14, 10.97], [6.71, 5.44, 5.66], [5.46, 5.83, 3.11], [10.95, 7.75, 6.5], [7.47, 1.13, 6.1], [9.79, 0.03, 4.67], [6.98, 9.85, 7.26], [4.46, 9.94, 5.27], [8.23, 10.5, 9.16], [7.18, 10.11, 4.41], [2.6, 8.26, 6.92], [1.08, 10.93, 8.85], [5.5, 7.53, 6.66], [5.47, 9.25, 10.99], [9.66, 3.95, 10.16], [6.34, 7.63, 4.48], [7.04, 2.79, 0.19], [6.0, 0.64, 9.62], [5.41, 8.93, 2.54], [4.87, 1.61, 1.15], [2.27, 2.23, 7.01], [9.65, 6.81, 8.93], [8.81, 4.5, 7.32], [10.91, 6.59, 2.88], [6.5, 5.46, 8.48], [8.35, 7.36, 6.95], [2.22, 2.06, 4.23], [4.59, 9.5, 8.45], [9.62, 9.86, 7.08], [7.34, 8.15, 9.4], [3.33, 7.37, 1.33], [2.66, 4.55, 8.82], [8.24, 6.33, 3.07], [4.12, 6.78, 9.04], [2.42, 2.64, 1.64], [8.88, 4.04, 1.75], [0.16, 4.0, 3.18], [6.47, 2.83, 3.14], [4.39, 4.83, 6.63], [7.3, 0.48, 2.14], [8.11, 8.76, 2.12], [10.1, 10.11, 1.78], [1.5, 4.96, 0.62], [3.46, 10.69, 2.28], [4.85, 4.33, 10.57], [8.21, 2.13, 8.5], [10.18, 5.61, 5.22], [0.92, 11.0, 6.09], [10.35, 9.13, 9.79], [1.59, 4.33, 6.0], [0.13, 4.98, 8.01], [5.31, 3.03, 8.48], [1.95, 8.39, 9.55], [1.04, 0.64, 0.44], [3.45, 1.75, 10.15], [8.84, 3.54, 4.5], [0.67, 8.45, 0.89], [3.48, 4.71, 4.19], [9.47, 1.53, 2.57], [3.62, 7.35, 4.65], [9.52, 6.9, 0.57]], "Ta": [[7.74, 2.42, 1.94], [9.97, 6.17, 6.99], [9.48, 4.91, 3.45], [8.82, 10.56, 3.03], [10.91, 9.5, 5.45], [8.99, 8.67, 8.59], [3.12, 3.1, 5.38], [6.74, 7.42, 2.53], [6.16, 9.79, 9.34], [8.5, 0.48, 7.44], [6.13, 9.16, 5.65], [2.97, 1.04, 0.84], [4.47, 4.99, 8.69], [5.31, 2.28, 10.27], [1.05, 9.93, 10.4], [10.12, 8.05, 1.93], [4.98, 6.03, 4.93], [9.77, 3.28, 8.46], [4.05, 9.04, 1.24]]}}, "density": {"method": "The volume that VASP's r²SCAN+rVV10 gave after the learned potential's quench.", "known_error": "It was 4% from the measured density (root mean square) in 45 oxide glasses and dense films.", "g_per_cm3": 7.14}, "thermal_conductivity": {"method": "Calculated by the harmonic theory of Allen and Feldman, in r²SCAN+rVV10 without spin, by our plane-wave PAW DFT code. That relaxed the cell's atoms again at its volume, to 0.003 eV/Å, and found its force constants by perturbation theory, at 500 eV and Γ. They were interpolated to 4×4×4 wavevectors, with the long-ranged forces of the Born charges. A mode's diffusivity sums its couplings to the others by the heat flux, and we gave that sum's delta function a Gaussian's standard deviation of 1.1 meV, which is four spacings of the lower half of the modes. The modes have Bose–Einstein statistics, and the structure is frozen at every temperature. Anharmonicity, the long free paths of sound waves, any electrons' heat and a film's interfaces are left out.", "known_error": "It usually reads low, and it failed its check on films. For about 55 bulk oxide glasses at room temperature, it gave a median 0.8 of the measured value, and 0.65 to 1.1 for eight in ten. About a quarter of those were measured as diffusivities, which we multiplied by our own heat capacities. For 19 oxide and nitride films the median was 0.8 too, but that range was 0.5 to 1.6, and it predicted the changes between one laboratory's films no better than assuming none. In–Zn and In–Ga–Zn oxides read 0.45 to 0.75, and no oxide of Hf or Zr could be checked. Other temperatures are nearly unchecked, and the cold values can be much lower still, as Si₃N₄'s was at 100 K.", "at_300_k_w_per_m_k": 0.699, "along_x_y_and_z_at_300_k_w_per_m_k": [0.7, 0.795, 0.601], "by_temperature_w_per_m_k": {"100 K": 0.359, "150 K": 0.486, "200 K": 0.58, "250 K": 0.649, "300 K": 0.699, "400 K": 0.763, "500 K": 0.799, "600 K": 0.821}}, "dielectric_response": {"method": "Perturbation theory in r²SCAN+rVV10 by our DFT code, on a shifted 2×2×2 mesh, with the ions' part from the harmonic modes at Γ. One soft mode can dominate that part in a cell.", "known_error": "These weren't themselves checked against measurements. In 356 oxide cells both constants were a median 2% above those of a method in VASP, whose static constant erred by about 25% against measured oxides. That one was 1.6 to 1.8 times too high for five of nine films with much La or Zr, and only 0.4 to 0.6 of the four highest measured constants, those of Nb₂O₅, SrTa₂O₆, LaLuO₃ and a bismuth borate.", "electronic_dielectric_constant": 4.13, "static_dielectric_constant": 19.0, "mean_born_charges_e": {"Al": 3.1, "La": 4.34, "O": -2.37, "Ta": 5.71}}, "run_times": ["r²SCAN+rVV10 relaxation, perturbation theory with a field and Allen–Feldman sums in our DFT code (99 atoms): 600 s on 16 vCPUs (AMD EPYC)."]}